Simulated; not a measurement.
{"material": "ZnO with Mg on 33.3% of the cation sites, as a (0001) film at +2% biaxial strain", "series": ["ZnO with n Mg on cation sites, in a cell of 48 formula units, as a film at +2% strain: the number n changes", "ZnO with 16 Mg on cation sites, in a cell of 48 formula units, as a film: the strain changes"], "method": "Plane-wave PAW DFT in our DFT code, with static nuclei, in a neutral periodic cell of 48 formula units, Zn32Mg16O48. Structures were searched with the learned potential PET-MAD, which also proposed the steps, and relaxed on r²SCAN+rVV10's forces at the k-point (¼, ¼, ¼). Values in r²SCAN, PBEsol and LDA are each relaxed again in that functional, on its own lattice, and HSE06's are single points on the r²SCAN+rVV10 structures. Energies, gaps and charges are taken on four k-points that include Γ, after a search for lower electronic states, which also tries spin in the main method, and in the others if the gap is narrow. A gap is between the last filled and the first empty level there, a defect's included. The smooth cutoff is centred at 570 eV, or 510 eV in HSE06. The film is a bulk cell with no surfaces, whose plane is held at this strain from the same composition's stress-free wurtzite phase (positive is tensile). Its height is free. The cations are in one fixed quasi-random arrangement. Coordinations are Hoppe's effective ones, with their weighted bond lengths. The layered structure is the wurtzite's own cell, relaxed with each column's mean buckling held at zero, so it needn't be a minimum. Two cells' levels are lined up by the mean electrostatic potential at their O atoms. There is no vibrational, surface or interface energy.", "known_errors": ["The checks against measurements give mean differences, for r²SCAN+rVV10 unless another method is named. Our marks were set beforehand. A value's is in brackets, and changes between compositions or stresses have to be within 50% of their size, with 80% going the right way.", "The lattice constant a, against AlScN and GaScN films: 0.8% off on 13 values (mark 1%); the changes are 31% off; 9 of 9 go the right way. This met our marks.", "The ratio c/a, against AlScN, AlBN, GaScN and ZnMgO films: 0.9% off on 20 values (mark 1.5%); the changes are 33% off; 12 of 12 go the right way. This met our marks.", "The HSE06 gap, against AlScN, AlBN, AlYN and ZnMgO films: 12% off on 13 values (mark 10%); the changes are 39% off; 7 of 8 go the right way. This missed our marks.", "The dopant's share past which rock salt is lower than wurtzite, against where it first appears in films: 33% off on 4 values (mark 25%). This missed our marks. It's 49% against 35 to 40% in AlScN, 37% against 58% in ZnMgO, and 19% against 30% in AlCrN.", "Other dopants weren't checked, nor the effects of vacancies or strain.", "VASP's r²SCAN+rVV10 differs by 1% on 7 energies (of 339 meV per formula unit on average).", "In undoped crystals, on 33 energies (of 350 meV per formula unit on average), the differences from the RPA are 3% for r²SCAN+rVV10, 5% for r²SCAN, 9% for PBEsol, 6% for LDA and 4% for HSE06.", "A doped cell's stress-free phases are searched twice, the second time harder. So a lower form may remain.", "Another quasi-random arrangement of the dopants changed 36 energies between phases by 5% on average, and 27 meV per formula unit at most."], "energy_over_the_wurtzite_phase_meV_per_formula_unit": {"layered hexagonal (held flat)": {"r²SCAN+rVV10": 97.6, "r²SCAN": 104.7, "PBEsol": 103.9, "LDA": 106.7, "HSE06": 135.7, "methods_agree_on_the_sign": "yes"}}, "lowest_of_these": {"r²SCAN+rVV10": "wurtzite", "r²SCAN": "wurtzite", "PBEsol": "wurtzite", "LDA": "wurtzite", "HSE06": "wurtzite"}, "changes": {"from": "ZnO with Mg on 33.3% of the cation sites, as a (0001) film at 0% biaxial strain", "the layered hexagonal (held flat) phase's energy over the wurtzite phase's, in meV per formula unit": {"r²SCAN+rVV10": -103.5, "r²SCAN": -99.4, "PBEsol": -94.8, "LDA": -104.5, "HSE06": -101.4, "methods_agree_on_the_sign": "yes"}, "the wurtzite phase's gap, in eV": {"r²SCAN+rVV10": 0.01, "r²SCAN": 0.0, "PBEsol": 0.0, "LDA": 0.02, "HSE06": -0.04, "methods_agree_on_the_sign": "too close to tell"}, "the wurtzite phase's last filled and first empty levels, in eV": {"HSE06": [-0.04, -0.08]}}, "phases": {"wurtzite": {"search": "PET-MAD relaxed 17 starts, of which 17 kept this phase, and r²SCAN+rVV10 refined 1.", "r²SCAN+rVV10": {"a_A": 3.304, "c_A": 5.031, "c_over_a": 1.523, "mean_u": 0.3954, "least_and_most_buckling_of_a_column_A": [0.52, 0.53], "volume_per_cation_site_A3": 23.77, "by_element": {"Zn": {"coordination": 4.0, "bond_A": 1.984, "bader_charge_e": 1.28}, "Mg": {"coordination": 4.0, "bond_A": 1.976, "bader_charge_e": 1.74}, "O": {"coordination": 4.0, "bond_A": 1.981, "bader_charge_e": -1.43}}, "mean_stress_in_the_plane_GPa": 3.8}, "r²SCAN": {"a_A": 3.312, "c_A": 5.053}, "PBEsol": {"a_A": 3.31, "c_A": 5.057}, "LDA": {"a_A": 3.269, "c_A": 4.993}, "gap_eV": {"r²SCAN+rVV10": 2.04, "r²SCAN": 2.07, "PBEsol": 1.48, "LDA": 1.61, "HSE06": 3.3}}, "layered hexagonal (held flat)": {"r²SCAN+rVV10": {"a_A": 3.304, "c_A": 4.548, "c_over_a": 1.377, "mean_u": 0.5, "least_and_most_buckling_of_a_column_A": [0.0, 0.0], "volume_per_cation_site_A3": 21.49, "by_element": {"Zn": {"coordination": 3.7, "bond_A": 1.941, "bader_charge_e": 1.3}, "Mg": {"coordination": 4.2, "bond_A": 1.961, "bader_charge_e": 1.74}, "O": {"coordination": 3.8, "bond_A": 1.949, "bader_charge_e": -1.45}}, "mean_stress_in_the_plane_GPa": -13.2}, "r²SCAN": {"a_A": 3.312, "c_A": 4.574}, "PBEsol": {"a_A": 3.31, "c_A": 4.59}, "LDA": {"a_A": 3.269, "c_A": 4.519}, "gap_eV": {"r²SCAN+rVV10": 2.33, "r²SCAN": 2.37, "PBEsol": 1.77, "LDA": 1.92, "HSE06": 3.62}, "last_filled_and_first_empty_levels'_shifts_from_the_wurtzite_phase_eV": {"HSE06": [0.15, 0.47]}}}, "r²SCAN+rVV10_structure_of_the_wurtzite_phase": {"cell_A": [[9.911, 0.0, 0.0], [0.0, 11.444, 0.0], [0.0, 0.0, 10.061]], "fractional_positions": {"Zn": "0.9999 0.0000 0.9983; 0.1693 0.2481 0.9995; 0.9998 0.1658 0.2486; 0.0002 0.0002 0.4989; 0.1650 0.2523 0.4996; 0.0000 0.1683 0.7493; 0.1700 0.4167 0.7522; 0.9983 0.6652 0.2499; 0.1653 0.9164 0.2506; 0.9995 0.4984 0.5020; 0.0010 0.6673 0.7504; 0.1665 0.9165 0.7506; 0.3335 0.1673 0.2532; 0.5016 0.4159 0.2526; 0.5016 0.2498 0.5018; 0.3365 0.5005 0.0034; 0.4990 0.7513 0.0000; 0.5016 0.9167 0.2503; 0.5001 0.7493 0.5002; 0.4988 0.9155 0.7506; 0.8320 0.2486 0.9997; 0.6668 0.1653 0.2501; 0.6669 0.9987 0.5014; 0.8331 0.2503 0.4994; 0.6666 0.1677 0.7504; 0.8324 0.4168 0.7519; 0.6639 0.4996 0.0006; 0.8332 0.9153 0.2500; 0.6693 0.5007 0.5002; 0.8323 0.7487 0.5012; 0.6664 0.6670 0.7517; 0.8349 0.9180 0.7496", "Mg": "0.1655 0.4163 0.2474; 0.0002 0.5004 0.9972; 0.1648 0.7505 0.0008; 0.1645 0.7505 0.4997; 0.3321 0.0007 0.0012; 0.4994 0.2512 0.9996; 0.3329 0.9993 0.4988; 0.3327 0.1660 0.7483; 0.5003 0.4179 0.7477; 0.3342 0.6683 0.2506; 0.3323 0.5001 0.4986; 0.3330 0.6658 0.7512; 0.6679 0.0000 0.9975; 0.8330 0.4165 0.2478; 0.8352 0.7506 0.9975; 0.6667 0.6676 0.2481", "O": "0.9994 0.9995 0.1968; 0.1670 0.2493 0.1977; 0.9997 0.1669 0.4469; 0.1661 0.4176 0.4441; 0.0007 0.0012 0.6969; 0.1670 0.2508 0.6976; 0.0003 0.1672 0.9471; 0.1684 0.4167 0.9511; 0.9994 0.4990 0.1938; 0.1665 0.7493 0.1979; 0.9990 0.6655 0.4485; 0.1665 0.9164 0.4480; 0.0009 0.4992 0.7009; 0.1676 0.7498 0.6968; 0.0005 0.6666 0.9477; 0.1671 0.9165 0.9484; 0.3333 0.0004 0.1987; 0.4999 0.2499 0.1964; 0.3333 0.1669 0.4514; 0.5006 0.4168 0.4515; 0.3331 0.9998 0.6959; 0.4994 0.2507 0.7003; 0.3350 0.1658 0.9448; 0.4994 0.4167 0.9443; 0.3339 0.5006 0.2023; 0.5000 0.7503 0.1980; 0.3315 0.6671 0.4477; 0.5000 0.9165 0.4482; 0.3341 0.5008 0.6950; 0.4995 0.7489 0.6984; 0.3317 0.6672 0.9483; 0.4992 0.9181 0.9485; 0.6673 0.9995 0.1945; 0.8330 0.2496 0.1978; 0.6667 0.1655 0.4479; 0.8338 0.4163 0.4447; 0.6664 0.0001 0.6997; 0.8330 0.2508 0.6970; 0.6652 0.1666 0.9482; 0.8326 0.4166 0.9501; 0.6664 0.5004 0.1986; 0.8331 0.7496 0.1942; 0.6665 0.6668 0.4448; 0.8333 0.9158 0.4479; 0.6675 0.5010 0.6979; 0.8333 0.7503 0.6995; 0.6668 0.6673 0.9503; 0.8336 0.9167 0.9469"}}, "run_times": ["one phase's search with PET-MAD, and its r²SCAN+rVV10 relaxations in our DFT code (96 atoms): 125 s on 4 vCPUs (AMD EPYC).", "one phase's search with PET-MAD, and its r²SCAN+rVV10 relaxations in our DFT code (96 atoms): 111 s on 8 vCPUs (AMD EPYC).", "one phase's r²SCAN+rVV10 relaxations in our DFT code as a clamped film, with starts and steps from PET-MAD (96 atoms): 116 s on 8 vCPUs (AMD EPYC).", "one route's r²SCAN+rVV10 relaxations and elastic bands in our DFT code, with starts and steps from PET-MAD (96 atoms): 1,134 s on 8 vCPUs (Intel Xeon).", "r²SCAN+rVV10 single points in our DFT code, with a search for lower electronic states and Bader charges (96 atoms): 249 s on 16 vCPUs (AMD EPYC).", "the phases, bands and saddle relaxed again in r²SCAN, in our DFT code, with steps from PET-MAD (96 atoms): 1,190 s on 8 vCPUs (Intel Xeon).", "r²SCAN single points in our DFT code, with a search for lower electronic states (96 atoms): 75 s on 16 vCPUs (Intel Xeon).", "the phases, bands and saddle relaxed again in PBEsol, in our DFT code, with steps from PET-MAD (96 atoms): 323 s on 8 vCPUs (AMD EPYC).", "PBEsol single points in our DFT code, with a search for lower electronic states (96 atoms): 88 s on 16 vCPUs (AMD EPYC).", "the phases, bands and saddle relaxed again in LDA, in our DFT code, with steps from PET-MAD (96 atoms): 587 s on 8 vCPUs (Intel Xeon).", "LDA single points in our DFT code, with a search for lower electronic states (96 atoms): 105 s on 16 vCPUs (Intel Xeon).", "HSE06 single points in our DFT code, with a search for lower electronic states (96 atoms): 1,165 s on 16 vCPUs (Intel Xeon)."]}